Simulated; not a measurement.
{"formula": "BaCu9Si4", "space_group": "I4/mcm", "property": "plasma frequency and Fermi velocity", "method": {"name": "r²SCAN", "program": "The DFT code and BoltzTraP2 26.3.1", "known_error": "In our tests on 28 metals, its plasma frequencies missed the measured ones by 13% in the median and were mostly too high, most of all in the magnets Fe and FeSn, at 1.7 and 2.6 times the measured."}, "notes": ["BoltzTraP2 interpolated the bands from 349 irreducible k-points. The sums over the Fermi surface are at 300 K, without spin–orbit coupling. The plasma frequency is Drude's, unscreened. All electrons are taken to have one mean free path λ, which isn't calculated. Correlations that make electrons heavier are left out."], "structure": {"cell": {"a": 8.157, "c": 11.643}, "sites": [["Ba", "4a", 0, 0, 0.25], ["Cu", "4d", 0, 0.5, 0], ["Cu", "16k", 0.0641, 0.2056, 0], ["Cu", "16l", 0.1215, 0.6215, 0.3184], ["Si", "16l", 0.1754, 0.6754, 0.1146]], "relaxed_in": "r²SCAN", "starting_structure": "a measured one from the Crystallography Open Database"}, "values": {"plasma_frequency_eV": 3.16, "rms_fermi_velocity_1e5_m_per_s": 5.95, "resistivity_times_mean_free_path_1e-16_ohm_m2": 30.1, "lowest_plasma_frequency_eV": 2.32, "highest_plasma_frequency_eV": 3.51, "resistivity_times_mean_free_path_along_best_axis_1e-16_ohm_m2": 24.4, "resistivity_times_mean_free_path_along_worst_axis_1e-16_ohm_m2": 57.0}, "ground_state": {"method": "r²SCAN", "program": "dft", "energy_above_hull_meV_per_atom": 0, "magnetic_order": "none"}, "notes_on_the_results": {"notes": ["The plasma frequency is 3.51 eV in the ab plane and 2.32 along c, with a root mean square of 3.16. On their own k-mesh, these sums have 0.15 states per eV and atom at the Fermi level.", "The resistivity times λ is 24.4 × 10⁻¹⁶ Ω m² in the ab plane and 57.0 along c, with a harmonic mean of 30.1."]}, "run_times": {"this_property": ["r²SCAN single point with band energies, 7 runs (28 atoms, 5×5×5 k-mesh): from 15 s (bands at 27 k-points) to 84 s (bands at 320 k-points) on 16 vCPUs (AMD EPYC), summing to 6.6 min.", "BoltzTraP2, band interpolation and Boltzmann transport, 4 runs (28 atoms, 6 bands): from 3 s (27 irreducible k-points) to 5 s (349 irreducible k-points) on 4 vCPUs, summing to 15 s.", "Together these used 1.8 vCPU-hours."]}}